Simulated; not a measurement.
{"formula": "Sr8P5H", "space_group": "I-4", "property": "relaxed structure and formation energy", "method": {"name": "r²SCAN+rVV10", "program": "dft"}, "notes": ["A learned potential took the relaxation's first steps, and DFT finished it. No distortion of lower symmetry was looked for, except any that an order of spins or orbitals brings, so the crystal may be unstable against one.", "The hull is built from a list of measured and predicted phases of these elements, in the same method. Most of those were relaxed by a learned potential and then loosely by DFT, which in a few left the potential's cell as it was.", "A label such as Sr1 counts that element's sites, in the structure's order.", "The formation energy is relative to fcc Sr (ferromagnetic in r²SCAN+rVV10, unlike the real metal; the moments lower that metal by about 8 meV per Sr atom), black P (measured enthalpies usually start from red P or else from white P, which lies higher) and H₂ molecules.", "Our list of phases has no other structure of this formula, so none was compared.", "The gap in r²SCAN+rVV10 is typically 20 to 30% too narrow, by our tests."], "values": {"formation_energy_eV_per_atom": -1.212, "energy_above_hull_meV_per_atom": 28, "cohesive_energy_eV_per_atom": 3.76, "band_gap_eV": 1.8, "gap_is_direct": false, "least_direct_gap_eV": 1.98, "density_g_per_cm3": 3.66, "volume_Å3_per_atom": 27.75, "magnetic_order": "none", "dimensions_of_bonding": 3, "is_polar": false, "nearest_neighbours_Å": {"Sr–P": 2.98, "Sr–H": 3.05}, "neighbours": {"Sr1": "5 P (2 at 3.02, 2 at 3.32 and 1 at 3.37 Å) and 1 H at 3.05 Å", "Sr2": "5 P at 2.98 to 3.40 Å, 1 H at 3.49 Å and 1 Sr at 3.50 Å", "P1": "8 Sr (4 at 3.00 and 4 at 3.32 Å)", "P2": "8 Sr at 2.98 to 3.40 Å", "H": "8 Sr (4 at 3.05 and 4 at 3.49 Å)"}, "lowest_mixture_of_other_formulas": [{"formula": "Sr5P3H", "space_group": "P6_3/mcm", "share_of_atoms": 0.643, "formation_energy_eV_per_atom": -1.222, "structure_is_by_analogy": true}, {"formula": "Sr3P2", "space_group": "I-42d", "share_of_atoms": 0.357, "formation_energy_eV_per_atom": -1.271, "structure_is_from": "the Materials Project"}], "energy_above_that_mixture_meV_per_atom": 28}, "structure": {"cell": {"a": 9.172, "c": 9.235}, "sites": [["Sr", "8g", 0.0678, 0.1788, 0.3052], ["Sr", "8g", 0.0714, 0.3111, 0.9297], ["P", "2a", 0, 0, 0], ["P", "8g", 0.1317, 0.2489, 0.6188], ["H", "2c", 0, 0.5, 0.25]], "relaxed_in": "r²SCAN+rVV10", "before_relaxation": {"source": "a calculated one from the Alexandria database", "space_group": "I-4", "cell": {"a": 9.243, "c": 9.309}, "sites": [["Sr", "8g", 0.0656, 0.1814, 0.3072], ["Sr", "8g", 0.0696, 0.3085, 0.9273], ["P", "2a", 0, 0, 0], ["P", "8g", 0.1328, 0.2489, 0.6183], ["H", "2c", 0, 0.5, 0.25]]}}, "notes_on_the_results": {"notes": ["Through its 5 P and 1 H, each Sr shares faces with 5 Sr, edges with 6 Sr, and corners with 15 Sr (Sr–P/H–Sr 128 to 161°).", "The relaxed crystal is itself among the listed phases, one from Alexandria.", "No moments survive from a start with parallel spins.", "The band gap is indirect, from Γ to the zone-boundary point k = (0.5, 0.5, 0). The least direct gap lies at a point near k = (0, 0, 0.29). Here k is in the reciprocal axes of the conventional cell."], "on_the_method": {"known_error": "On compounds with a large volume per atom in our tests, it missed measured formation enthalpies by 0.06 eV per atom and volumes by 1.7% on average. Its competing phases and elements may have used any of our builds. Put on one zero, their energies agreed within 0.13 meV per atom in nine of ten, but about one magnetic run in fifty ended in another state."}}, "run_times": {"relaxation_and_ground_state": ["r²SCAN+rVV10 single point (14 atoms, 3×3×3 k-mesh, spin-polarised): 14 s on 16 vCPUs (AMD EPYC).", "r²SCAN+rVV10 relaxation (14 atoms, 3×3×3 k-mesh, 6 steps): 7 s on 16 vCPUs (AMD EPYC).", "r²SCAN+rVV10 relaxation (14 atoms, 96 k-points, 2 steps): 3 s on one H100 GPU.", "r²SCAN+rVV10 single point with band energies (14 atoms, 3×3×3 k-mesh, bands at 44 k-points): 7 s on 16 vCPUs (AMD EPYC).", "r²SCAN+rVV10 single point with band energies (14 atoms, 3×3×3 k-mesh, bands at 14 k-points): 14 s on 4 vCPUs (Intel Xeon 6975P-C).", "Together these used 8.4 vCPU-minutes and 3 s of an H100."]}}